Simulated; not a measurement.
{"material": "amorphous SiO₂/largely crystalline HfO₂ with an oxide layer of 75% Ge and 25% B", "family": "dipole layers between amorphous silica and largely crystalline hafnia", "design": {"dopant": "Ge", "codopant": "B", "share": 25}, "added_cations_1e14_per_cm2": {"B": 1.81, "Ge": 5.44}, "method": "Learned potentials made this structure. NEP89 quenched the two films, and PET-MAD relaxed them, and then, with every mass set to 25 u, melted the middle of the stack at 5000 K, held it at 3200 K for 4.5 ps, cooled it to 1400 K in 9 ps and then to 100 K, and relaxed it. r²SCAN at 500 eV (PAW, Γ point, dipole correction) then relaxed it for up to 12 steps, towards 0.12 eV/Å. Atoms tagged 0 stayed where the potentials put them, and those tagged 2 moved as one body. The undoped stacks' and crystalline oxides' values were calculated beforehand in the DFT code, with the same PAW files. A threshold shift is the vacuum step of a blank, which is the same stack with a layer of HfO₂, less this stack's.", "check_against_measurements": "This method missed its check: for six elements, differences between mean shifts were 0.32 V off, where 0.25 was allowed and predicting no change gives 0.44. That supports a large change's direction, and not its size. The other quantities are unchecked. No measured shift was compared for B. No measured shift was compared for Ge.", "limits": "There is no silicon channel, gate metal or fixed charge, and the layer was put at the interface by hand. The potentials have no explicit long-range electrostatics. PET-MAD's energies favour large dipoles more than r²SCAN's do, so it probably exaggerates differences between layers. The slab's free faces can set its gap. The melt's height is fixed by an assumed volume for each oxide, which the added thickness mostly repeats.", "note": "This is one small glass. Its step scatters from glass to glass by 0.6 to 1.2 V, depending on the layer, so only the mean of many is a prediction. A state's shares are as the DFT code divides it among the atoms, and another division would give other shares.", "zero_of_the_shifts": "The blank only adds HfO₂ to HfO₂, which should shift nothing, yet its vacuum step lies 0.26 ± 0.05 V from that of the stack with no layer, for an unknown cause. So the zero of these shifts is unsure by about that much, and those from the blank were mostly more negative than the measured ones. This layer's mean shift is negative from the blank and positive from the stack with no layer, so the calculation doesn't show which way it moves a threshold.", "threshold_shift_of_all_cells_V": {"mean": -0.161, "standard_error": 0.087, "cells": 124, "mean_from_the_stack_with_no_layer": 0.099}, "r2SCAN": {"vacuum_step_hafnia_less_silica_eV": -0.361, "slab_gap_eV": 2.142, "highest_filled_state_shares": {"O": 0.46, "Si": 0.0, "Hf": 0.01, "B": 0.02, "Ge": 0.5}, "lowest_empty_state_shares": {"O": 0.57, "Si": 0.02, "Hf": 0.02, "B": 0.0, "Ge": 0.39}, "threshold_shift_V": -1.188, "largest_force_left_eV_per_angstrom": 0.197, "dopants": {"B": {"effective_coordination_number": 2.97, "oxygen_bond_angstrom": 1.371, "share_of_its_oxygens_on_Si": 0.33, "share_of_its_oxygens_on_Hf": 0.33}, "Ge": {"effective_coordination_number": 3.57, "oxygen_bond_angstrom": 1.764, "share_of_its_oxygens_on_Si": 0.32, "share_of_its_oxygens_on_Hf": 0.53}}, "Si_O_Si_bridges": 39, "oxygens_on_one_Si": 18, "O_O_bonds": 1}, "structure_from_the_learned_potentials": {"cell_angstrom": [10.5, 10.5, 29.0], "elements": "O O Si O O O O O O O Si O O O Si Si O O Si Si O O Si Si O O Si O Si Si O Si Si Si Si Si O Si Si O Si O Si O O O O O Si O O O O O O Si O O O O O O O Si O O Si O O O O O Hf O O Hf O O O O O Hf Hf Hf O Hf O O O O Hf O O O Hf O O Hf Hf O O O O O O O Hf O O O Hf Hf Hf O O O O O O O O Hf O O O Hf Hf Hf O Hf O Hf O O Hf O O O O Hf Hf Hf O O O O O B O O B Ge Ge O O O O Ge Ge Ge O O Ge O O O O", "tags": "01011101001011010000100101111100011100000000010100001111011111011111100021121221221111222221221111221121121221112112212122112112122221121122122111111111111111111111111", "positions_angstrom": [[8.918, 8.432, 8.319], [2.805, 7.604, 11.773], [9.775, 1.052, 7.086], [8.407, 10.059, 10.276], [9.693, 6.765, 13.148], [7.152, 0.582, 12.256], [4.837, 8.443, 7.917], [9.735, 7.658, 10.675], [6.283, 1.078, 8.533], [0.777, 1.049, 6.498], [6.587, 7.661, 11.96], [5.702, 6.305, 5.489], [0.212, 0.909, 11.342], [4.619, 6.891, 9.896], [7.134, 6.383, 6.361], [8.647, 7.573, 14.158], [3.78, 4.45, 5.234], [2.109, 9.531, 5.373], [1.842, 8.138, 6.215], [5.511, 2.351, 7.888], [3.247, 7.703, 19.577], [2.535, 3.349, 7.188], [4.111, 5.93, 5.885], [8.166, 3.882, 10.385], [6.579, 3.515, 7.665], [7.242, 7.762, 10.461], [0.348, 1.679, 9.909], [0.686, 10.375, 16.446], [3.182, 9.166, 20.177], [8.581, 8.493, 9.897], [4.159, 5.885, 7.509], [8.142, 3.76, 7.387], [2.794, 3.078, 8.757], [2.639, 4.521, 16.586], [1.269, 4.249, 10.816], [9.832, 6.319, 11.589], [8.94, 2.442, 6.786], [2.239, 0.499, 6.072], [9.228, 8.556, 6.729], [8.087, 7.658, 5.959], [5.133, 6.892, 8.352], [8.111, 5.044, 6.362], [3.501, 2.99, 5.923], [4.367, 2.756, 8.956], [4.866, 2.257, 6.413], [0.085, 3.264, 10.292], [2.849, 6.98, 5.566], [6.602, 4.325, 10.407], [3.508, 9.333, 8.247], [3.264, 0.193, 7.353], [6.653, 6.576, 7.903], [2.259, 8.384, 7.784], [7.536, 8.235, 13.142], [0.804, 5.725, 11.266], [4.519, 4.313, 11.86], [4.011, 8.112, 10.838], [0.204, 7.961, 6.271], [2.349, 4.373, 9.616], [6.0, 0.818, 9.936], [7.024, 3.626, 12.809], [5.219, 8.515, 11.852], [7.211, 3.56, 17.75], [8.663, 4.085, 8.898], [7.486, 0.811, 10.7], [3.512, 9.359, 9.878], [8.859, 5.054, 11.301], [6.093, 4.602, 11.918], [1.881, 1.81, 9.312], [6.218, 1.309, 16.916], [9.102, 10.183, 6.476], [2.8, 1.732, 5.141], [9.939, 0.973, 8.706], [10.29, 7.956, 23.433], [4.899, 2.618, 19.413], [8.312, 2.815, 19.872], [6.789, 2.709, 23.435], [0.223, 7.529, 19.42], [1.542, 4.002, 23.807], [3.289, 1.233, 22.045], [5.022, 5.066, 20.188], [10.288, 9.208, 21.849], [3.29, 2.707, 23.433], [3.266, 3.792, 19.824], [10.331, 2.545, 19.885], [3.071, 8.109, 14.672], [6.989, 5.127, 16.163], [8.54, 1.563, 23.859], [3.289, 6.484, 22.047], [6.791, 6.483, 22.047], [8.538, 9.252, 23.807], [8.54, 5.371, 22.334], [9.379, 8.774, 14.958], [10.29, 6.486, 22.043], [1.538, 1.561, 23.857], [7.854, 2.537, 14.249], [3.546, 0.394, 14.776], [1.274, 4.116, 15.776], [8.931, 6.804, 18.592], [3.29, 7.958, 23.434], [5.039, 1.561, 23.859], [1.786, 2.485, 20.071], [10.253, 5.77, 17.458], [10.289, 1.235, 22.046], [7.129, 0.56, 19.119], [9.904, 0.772, 19.075], [5.04, 6.811, 23.859], [2.805, 9.795, 16.297], [6.789, 9.207, 21.85], [10.289, 3.958, 21.853], [8.439, 5.574, 20.186], [8.1, 1.717, 17.899], [6.884, 4.352, 19.59], [6.791, 7.956, 23.434], [9.461, 2.109, 13.081], [1.796, 5.379, 20.292], [5.035, 4.002, 23.808], [8.536, 4.003, 23.809], [3.669, 0.78, 17.29], [6.79, 1.234, 22.047], [4.392, 8.625, 16.788], [8.542, 6.811, 23.859], [5.039, 0.121, 22.334], [10.073, 3.021, 17.881], [8.853, 3.969, 15.533], [3.289, 3.958, 21.849], [1.836, 6.616, 18.67], [5.244, 0.864, 18.656], [1.538, 0.122, 22.332], [2.278, 4.497, 18.166], [5.039, 5.372, 22.335], [5.039, 9.252, 23.807], [8.538, 0.122, 22.334], [6.789, 3.956, 21.851], [5.392, 6.135, 15.516], [0.227, 9.455, 18.509], [1.538, 9.252, 23.805], [6.292, 3.448, 15.29], [8.967, 8.685, 18.022], [3.29, 9.206, 21.85], [10.29, 2.707, 23.435], [4.782, 1.956, 15.626], [1.539, 5.372, 22.335], [1.538, 6.811, 23.859], [4.53, 10.065, 20.026], [2.871, 6.172, 16.64], [3.662, 2.665, 13.909], [8.759, 1.112, 15.782], [10.289, 1.126, 12.665], [6.305, 6.136, 12.372], [1.772, 9.969, 20.03], [5.97, 0.785, 12.937], [10.228, 4.205, 16.603], [3.272, 4.094, 13.026], [1.884, 3.541, 12.128], [1.744, 8.475, 17.567], [6.21, 1.173, 14.232], [8.084, 6.534, 15.232], [9.938, 10.419, 15.196], [4.123, 7.198, 15.843], [2.137, 7.156, 13.371], [8.215, 2.243, 10.562], [2.937, 5.585, 13.871], [3.103, 0.93, 13.012], [3.887, 3.59, 16.383], [0.219, 0.204, 13.621], [7.137, 5.996, 18.024], [4.789, 0.708, 12.334]]}, "structure_after_r2SCAN": {"cell_angstrom": [10.5, 10.5, 29.0], "elements": "O O Si O O O O O O O Si O O O Si Si O O Si Si O O Si Si O O Si O Si Si O Si Si Si Si Si O Si Si O Si O Si O O O O O Si O O O O O O Si O O O O O O O Si O O Si O O O O O Hf O O Hf O O O O O Hf Hf Hf O Hf O O O O Hf O O O Hf O O Hf Hf O O O O O O O Hf O O O Hf Hf Hf O O O O O O O O Hf O O O Hf Hf Hf O Hf O Hf O O Hf O O O O Hf Hf Hf O O O O O B O O B Ge Ge O O O O Ge Ge Ge O O Ge O O O O", "tags": "01011101001011010000100101111100011100000000010100001111011111011111100021121221221111222221221111221121121221112112212122112112122221121122122111111111111111111111111", "positions_angstrom": [[8.918, 8.432, 8.319], [2.768, 7.559, 11.691], [9.775, 1.052, 7.086], [8.402, 10.033, 10.291], [9.735, 6.772, 13.183], [7.109, 0.549, 12.264], [4.837, 8.443, 7.917], [9.72, 7.607, 10.681], [6.283, 1.078, 8.533], [0.777, 1.049, 6.498], [6.593, 7.604, 11.964], [5.702, 6.305, 5.489], [0.166, 0.928, 11.349], [4.615, 6.873, 9.893], [7.134, 6.383, 6.361], [8.629, 7.511, 14.185], [3.78, 4.45, 5.234], [2.109, 9.531, 5.373], [1.842, 8.138, 6.215], [5.511, 2.351, 7.888], [3.074, 7.615, 19.641], [2.535, 3.349, 7.188], [4.111, 5.93, 5.885], [8.171, 3.866, 10.39], [6.579, 3.515, 7.665], [7.216, 7.751, 10.461], [0.334, 1.675, 9.912], [0.582, 10.414, 16.437], [3.008, 9.064, 20.282], [8.581, 8.47, 9.902], [4.159, 5.885, 7.509], [8.142, 3.76, 7.387], [2.794, 3.078, 8.757], [2.526, 4.465, 16.636], [1.237, 4.214, 10.79], [9.84, 6.29, 11.637], [8.94, 2.442, 6.786], [2.239, 0.499, 6.072], [9.228, 8.556, 6.729], [8.087, 7.658, 5.959], [5.133, 6.892, 8.352], [8.111, 5.044, 6.362], [3.501, 2.99, 5.923], [4.367, 2.756, 8.956], [4.866, 2.257, 6.413], [0.038, 3.268, 10.251], [2.849, 6.98, 5.566], [6.6, 4.304, 10.42], [3.508, 9.333, 8.247], [3.264, 0.193, 7.353], [6.653, 6.576, 7.903], [2.259, 8.384, 7.784], [7.542, 8.174, 13.129], [0.813, 5.666, 11.34], [4.49, 4.273, 11.868], [4.049, 8.116, 10.787], [0.204, 7.961, 6.271], [2.332, 4.382, 9.608], [5.996, 0.787, 9.926], [6.971, 3.581, 12.849], [5.176, 8.418, 11.904], [7.065, 3.498, 17.819], [8.663, 4.085, 8.898], [7.479, 0.788, 10.716], [3.507, 9.354, 9.886], [8.843, 5.046, 11.326], [6.085, 4.539, 11.932], [1.875, 1.819, 9.326], [6.086, 1.216, 17.012], [9.102, 10.183, 6.476], [2.8, 1.732, 5.141], [9.939, 0.973, 8.706], [10.098, 7.831, 23.529], [4.8, 2.547, 19.508], [8.145, 2.723, 19.942], [6.598, 2.583, 23.531], [0.074, 7.458, 19.549], [1.351, 3.877, 23.903], [3.098, 1.108, 22.142], [4.841, 4.968, 20.271], [10.096, 9.083, 21.945], [3.098, 2.582, 23.529], [3.115, 3.69, 19.926], [10.177, 2.463, 20.046], [3.186, 7.914, 14.594], [6.926, 5.076, 16.231], [8.348, 1.438, 23.956], [3.098, 6.359, 22.144], [6.599, 6.358, 22.143], [8.346, 9.126, 23.903], [8.348, 5.246, 22.431], [9.296, 8.718, 15.032], [10.099, 6.361, 22.14], [1.347, 1.436, 23.954], [7.826, 2.499, 14.321], [3.538, 0.239, 14.94], [1.132, 4.082, 15.876], [8.757, 6.739, 18.754], [3.098, 7.832, 23.53], [4.847, 1.436, 23.955], [1.629, 2.38, 20.134], [10.123, 5.712, 17.605], [10.097, 1.109, 22.143], [6.999, 0.482, 19.223], [9.746, 0.702, 19.166], [4.848, 6.686, 23.955], [2.628, 9.902, 16.534], [6.597, 9.082, 21.947], [10.097, 3.833, 21.949], [8.238, 5.467, 20.281], [7.981, 1.654, 18.022], [6.695, 4.235, 19.687], [6.599, 7.831, 23.53], [9.422, 2.131, 13.103], [1.603, 5.257, 20.349], [4.844, 3.877, 23.904], [8.344, 3.878, 23.905], [3.489, 0.852, 17.461], [6.598, 1.109, 22.144], [4.198, 8.636, 16.919], [8.35, 6.686, 23.956], [4.848, -0.004, 22.43], [9.933, 2.948, 18.0], [8.766, 3.921, 15.634], [3.098, 3.832, 21.945], [1.647, 6.525, 18.772], [5.126, 0.778, 18.784], [1.346, -0.004, 22.428], [2.247, 4.431, 18.22], [4.848, 5.246, 22.431], [4.847, 9.126, 23.904], [8.346, -0.003, 22.43], [6.597, 3.831, 21.947], [5.288, 6.116, 15.612], [0.045, 9.368, 18.672], [1.346, 9.127, 23.901], [6.214, 3.39, 15.331], [8.784, 8.624, 18.183], [3.098, 9.081, 21.946], [10.098, 2.582, 23.531], [4.754, 1.905, 15.694], [1.347, 5.247, 22.431], [1.346, 6.686, 23.956], [4.342, 9.981, 20.112], [2.712, 6.136, 16.65], [3.586, 2.441, 13.894], [8.648, 1.062, 15.768], [10.203, 1.117, 12.67], [6.219, 6.095, 12.37], [1.598, 9.87, 20.139], [5.938, 0.704, 12.985], [10.109, 4.149, 16.756], [3.246, 3.79, 12.935], [1.851, 3.369, 12.026], [1.55, 8.458, 17.646], [6.171, 1.136, 14.263], [7.996, 6.444, 15.186], [9.837, 10.379, 15.199], [4.054, 7.16, 16.087], [2.949, 6.912, 13.256], [8.189, 2.226, 10.564], [2.81, 5.307, 13.792], [3.076, 0.608, 13.138], [3.758, 3.561, 16.292], [0.046, 0.125, 13.586], [7.028, 5.958, 18.045], [4.753, 0.52, 12.412]]}, "run_times": ["melt and quench of 2 cells with the learned potential PET-MAD, 64 runs (167 atoms): 2,628 to 5,734 s each on 4 vCPUs (AMD EPYC, Intel Xeon).", "r²SCAN relaxation, 127 runs (167 atoms): 89 to 947 s each on 16 vCPUs (AMD EPYC, Intel Xeon).", "HSE06 single point, 4 runs (167 atoms): 550 to 1,149 s each on 16 vCPUs (AMD EPYC, Intel Xeon)."]}